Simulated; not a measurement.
{"formula": "RbGaH3", "space_group": "Imm2", "property": "band gap", "method": {"name": "HSE06, without phonons or spin–orbit coupling, but for the values that name the coupling", "program": "dft", "known_error": "In our tests on crystals other than halides to which it gave 4 to 6 eV, HSE06 missed 14 measured band gaps by 0.4 eV on average, nearly always too narrow, and 28 edges of absorption by as much, either way."}, "notes": ["HSE06's band edges were sought on its k-mesh, at points where the ground state's bands lie at or near their edges, and where its own levels pointed to a narrower gap. So a place that symmetry doesn't fix is usually taken from those bands, and is only rough.", "Coordinates of k are in the reciprocal axes of the conventional cell."], "values": {"band_gap_eV": 4.04, "gap_type": "indirect", "valence_top_at": "zone-boundary point k = (0.5, 0.5, 0.5)", "conduction_bottom_at": "zone-boundary point k = (0, 0.5, 0.5)", "least_direct_gap_eV": 4.36, "least_direct_gap_at": "near k = (0.43, 0, 0)", "band_gap_with_spin_orbit_eV": 4.04}, "structure": {"cell": {"a": 7.318, "b": 10.829, "c": 4.985}, "sites": [["Rb", "4d", 0, 0.1847, 0], ["Ga", "4c", 0.3316, 0, 0.4113], ["H", "4c", 0.2566, 0, 0.1079], ["H", "8e", 0.2309, 0.1192, 0.5391]], "relaxed_in": "r²SCAN", "starting_structure": "a calculated one from the Alexandria database"}, "ground_state": {"method": "r²SCAN", "program": "dft", "energy_above_hull_meV_per_atom": 33, "band_gap_eV": 3.53, "magnetic_order": "none"}, "notes_on_the_results": {"notes": ["Spin–orbit coupling doesn't change the gap in r²SCAN on this structure, and so is taken not to change HSE06's."]}, "run_times": {"this_property": ["HSE06 single point with band energies (10 atoms, 36 k-points, bands at 4 k-points): 19 s on 16 vCPUs (Intel Xeon).", "r²SCAN+SOC single point with band energies (10 atoms, 72 k-points, with a search for the band edges over many further k-points): 8 s on 16 vCPUs (AMD EPYC).", "Together these used 7.2 vCPU-minutes.", "Of these, the runs added for a study of the band edges with spin–orbit coupling (methods run: r²SCAN+SOC) used 2.1 vCPU-minutes.", "A calculation may also rest on runs that weren't added for it."]}}